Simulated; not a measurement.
{"material": "amorphous In₁₅S₈₅", "nominal_atomic_percent": {"In": 15.0, "S": 85.0}, "how_its_cells_were_made": "A learned potential (a NEP) cooled 6 melts of about 100 atoms (starting temperature 1200 K) at 0.7 to 2.1 K/ps, under 0.3 GPa, and another, PET-MAD, annealed them. VASP, in r²SCAN+rVV10 without spin, then relaxed each glass's atoms and volume at 0 K. The melts were cooled under a load, which was chosen to bring six trial glasses near their measured densities. So fast a quench leaves more disorder than a real glass has, and the composition may really crystallise or unmix.", "cell": "Number 1 of 6. One cell's values scatter about the glass's.", "atoms_in_the_cell": {"In": 16, "S": 88}, "structure": {"method": "A learned potential's quench, last relaxed in r²SCAN+rVV10 by our DFT code.", "cubic_cell_side_angstrom": 13.965, "positions_angstrom": {"In": [[4.75, 5.17, 0.81], [8.29, 13.37, 2.62], [9.95, 11.15, 0.23], [5.43, 2.53, 12.1], [10.84, 7.78, 1.09], [9.73, 10.08, 3.8], [8.42, 0.38, 13.2], [11.64, 3.97, 0.78], [7.28, 8.32, 0.91], [5.63, 1.79, 2.06], [9.21, 3.7, 11.59], [10.96, 5.51, 3.73], [5.57, 13.76, 5.34], [6.09, 10.01, 3.93], [8.47, 11.95, 6.47], [8.2, 4.83, 1.18]], "S": [[0.01, 12.76, 2.34], [10.17, 13.73, 0.93], [3.86, 1.59, 5.71], [2.19, 5.97, 3.18], [11.93, 12.26, 12.71], [6.87, 9.87, 8.74], [10.1, 5.74, 7.65], [9.88, 12.53, 4.43], [11.3, 0.69, 7.3], [2.44, 0.05, 8.28], [6.48, 13.73, 0.79], [7.25, 1.18, 4.01], [6.24, 3.86, 6.54], [13.35, 3.01, 2.92], [9.93, 3.43, 2.49], [11.53, 10.02, 2.02], [4.68, 11.92, 3.98], [0.34, 2.46, 9.16], [7.92, 9.63, 5.58], [13.76, 4.66, 5.66], [5.06, 6.86, 7.27], [4.37, 13.19, 12.01], [3.28, 9.18, 5.79], [8.71, 0.96, 9.38], [5.1, 8.49, 11.81], [2.46, 13.73, 11.57], [10.53, 11.34, 7.71], [1.56, 4.45, 12.86], [2.88, 10.75, 6.97], [11.78, 4.07, 5.62], [5.6, 5.6, 5.66], [9.12, 11.49, 10.59], [8.96, 6.93, 2.53], [6.64, 6.2, 13.53], [5.4, 4.38, 10.41], [13.63, 9.45, 13.27], [1.38, 4.13, 8.51], [7.64, 2.78, 13.32], [0.08, 5.41, 7.57], [0.67, 0.99, 7.76], [0.18, 10.38, 5.05], [11.3, 13.11, 8.52], [5.62, 0.42, 10.86], [10.7, 7.77, 4.98], [4.69, 2.7, 7.23], [6.72, 13.26, 7.44], [7.99, 6.47, 10.06], [1.29, 2.9, 2.33], [13.58, 4.3, 12.06], [5.33, 10.92, 9.57], [1.94, 12.73, 9.83], [0.27, 13.93, 4.06], [10.1, 5.28, 13.23], [5.53, 9.85, 13.32], [13.67, 8.93, 9.34], [4.04, 9.52, 10.38], [10.01, 1.39, 11.05], [9.41, 8.76, 13.28], [4.0, 9.76, 0.8], [2.62, 5.67, 11.81], [2.99, 13.61, 1.19], [13.47, 7.1, 10.42], [4.02, 2.85, 0.06], [8.31, 9.66, 10.24], [0.98, 13.89, 0.91], [12.28, 10.13, 10.15], [3.13, 7.38, 6.91], [10.89, 5.1, 9.38], [0.74, 11.07, 6.84], [12.78, 1.32, 4.22], [11.49, 6.75, 10.56], [12.96, 2.66, 13.09], [7.94, 10.7, 2.01], [13.95, 8.32, 5.31], [8.37, 6.94, 8.16], [1.58, 9.14, 12.79], [8.14, 11.96, 12.38], [12.58, 6.12, 1.79], [5.59, 7.98, 2.72], [2.51, 6.23, 1.19], [12.21, 8.05, 6.34], [2.54, 3.98, 3.61], [13.25, 11.06, 11.86], [6.16, 4.22, 2.63], [2.49, 10.75, 13.84], [9.47, 1.93, 7.85], [3.5, 0.73, 2.88], [7.36, 4.44, 9.85]]}}, "density": {"method": "The volume that VASP's r²SCAN+rVV10 gave after the learned potential's quench.", "known_error": "It was about 4% under the measured density in 32 chalcogenide glasses and films.", "g_per_cm3": 2.84}, "thermal_conductivity": {"method": "Calculated by the harmonic theory of Allen and Feldman, in r²SCAN+rVV10 without spin, by our plane-wave PAW DFT code. That relaxed the cell's atoms again at its volume, to 0.003 eV/Å, and found its force constants by perturbation theory, at 300 eV and Γ. They were interpolated to 4×4×4 wavevectors. The long-ranged forces of the Born charges are left out in this cell, where the filled and empty levels at that k-point, which may be a defect's, lie within 0.5 eV, and the levels there are smeared by 0.05 eV. A mode's diffusivity sums its couplings to the others by the heat flux, and we gave that sum's delta function a Gaussian's standard deviation of 0.62 meV, which is four spacings of the lower half of the modes. The modes have Bose–Einstein statistics, and the structure is frozen at every temperature. Anharmonicity, the long free paths of sound waves, any electrons' heat and a film's interfaces are left out.", "known_error": "It usually reads low, and it failed its check on changes. For about 35 chalcogenide glasses and films at room temperature, it gave a median of about 0.75 of the measured value, and 0.6 to 1.15 for eight in ten. Most bulk selenides read about 0.7, as did Ge₂Sb₂Te₅, the best-measured film, while one laboratory's films and two Te-rich glasses mostly read high. It followed the changes among bulk Ge–Ga–Se glasses, but among like tellurides it did worse than assuming none. Other temperatures are unchecked, and many such glasses soften or crystallise below 600 K.", "at_300_k_w_per_m_k": 0.168, "along_x_y_and_z_at_300_k_w_per_m_k": [0.158, 0.194, 0.152], "by_temperature_w_per_m_k": {"100 K": 0.141, "150 K": 0.156, "200 K": 0.162, "250 K": 0.166, "300 K": 0.168, "400 K": 0.17, "500 K": 0.171, "600 K": 0.172}}, "notes_on_the_results": {"remarks": ["1 of the 6 melts showed Bragg peaks at first, and ended amorphous only when cooled again, faster."]}, "run_times": ["r²SCAN+rVV10 relaxation, perturbation theory and Allen–Feldman sums in our DFT code (104 atoms): 601 s on 16 vCPUs (AMD EPYC)."]}